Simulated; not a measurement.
{"what": "Modifying a surface, as before an etch: added O, on bare RuAl(110)", "coverage": "12 O atoms in the cell, which is 12.0 per nm², or 3/2 for each (1×1) cell of the unreconstructed face", "series": "The coverage changes, through 1, 4, 8, 12, 16 and 24 in the cell.", "method": "Plane-wave PAW DFT in our DFT code, with a smooth cutoff centred on 570 eV, a Γ-centred 3×3 mesh, a dipole correction, and Gaussian smearing of 0.2 eV, extrapolated to zero. Slabs and gases were relaxed in r²SCAN+rVV10. RPBE and rev-vdW-DF2 are single points on the r²SCAN+rVV10 structures and lattice, and of those only rev-vdW-DF2 has dispersion. The cell keeps the untreated lattice, so a modified layer can be strained. Energies have no zero-point, thermal or spin–orbit terms, and none is a barrier. Each slab's energy had a search for lower electronic states, spin-polarised ones included. Each gas is the lowest of a few shapes, in each functional's own lowest spin, which needn't be the measured ground state.", "starting_surface": "Al₃₂Ru₃₂, over 100.2 Å². The slab was cut from the bulk crystal, with 4 atomic layers. The lowest 2 are held at the bulk's places. In r²SCAN+rVV10 this slab is slightly lower with weak magnetic moments, which may be an artefact of the functional.", "search": "Basin hopping with short anneals, on the learned potentials PET-MAD-XS and PET-MAD-S (1.6), which have no spin, tried 18,610 structures, with the added atoms on the surface, in its bonds and beneath it. From the lowest, 200 more were tried on another learned potential. The lowest structures at a neighbouring coverage (after a further search) and with other added elements were also tried here, first on a learned potential. The structure shown was missed by this coverage's own search, and found by a further search from a neighbouring coverage's lowest. The surface's own atoms could move, but none was added or lost. A structure didn't count if a molecule had come off, if two like added atoms had bonded, if one lay among the held atoms, or if it stood over 6 Å above the starting top. DFT calculated 25 of them and relaxed 14, with PET-MAD-S choosing the optimiser's steps. The lowest in this cell needn't be the real surface's form, nor one that it can reach.", "known_errors": "This kind's check against measurements passed for structures, and missed for energies and levels. In r²SCAN+rVV10, 25 bond lengths of adatoms on metals, Si and Ge were off by a mean 1.3% (0.03 Å), and the commonest site was right in all 30 layers, though for I on Ni(100) the lowest structure was a rebuilt one, and not the measured overlayer. It overbound H, O, Cl and I on metals by a mean 12% of the bond to the free atom (0.41 eV in 14 cases, against a mark of 8%), and by 28% in the four with a halogen. On those 14, rev-vdW-DF2 erred by 12% and RPBE by 5%. They take the lowest calculated coverage, which can be below the measured one. In r²SCAN+rVV10, eight changes of a work function, ionisation energy or electron affinity were off by a mean 38% (0.51 eV, against a mark of 25%), and 11 of 12 measured signs were right. The largest error was 87% (2.6 eV), for O on diamond, where the search found a rebuilt layer that the real surface needn't have. Against nine measured enthalpies of reactions among main-group gases, the bare electronic energies were off by a mean 2% (0.16 eV) in r²SCAN+rVV10, 8% in RPBE, 5% in rev-vdW-DF2 and 2% in HSE06. Against four of tungsten's fluorides, which also lack spin–orbit coupling, r²SCAN+rVV10 overbound by a mean 7% (0.9 eV). Removal energies haven't been checked against measurements, and aren't etch rates. They can jump by several eV between coverages, with how well the hole heals. Of about 1,600 whose remaining atoms another calculation also reached, a fifth were over 10% lower with the rest in its lowest known form. RPBE's removal energies can be far below the others'. In one test each on Si, TiN and HfO₂, relaxing the slabs in RPBE at its own volume raised them by 1, 5 and 19% (up to 0.65 eV), which closed under a fifth of that difference. A second search, twice as hard and from another seed, ended over 0.05 eV a cell above or below the first in 3 of 78 plain overlayers, and in 33 of 76 rebuilt layers. Those 33 differed by a median 3% of the mean reaction energy (0.04 eV), and four by over 10%. On the same structures and one k-point, VASP differed from our DFT code by a mean 0.7% in both 173 reaction energies (0.01 eV) and 100 removal energies (0.03 eV). Lower structures can still have been missed. A rebuilt layer's shift of levels depends on the structure that its search ended in, which all the methods share. In 76 such layers a second search moved it by a mean 22% (0.24 eV) in r²SCAN+rVV10, and by up to 2 eV, with a change of sign. It moved 78 plain overlayers' shifts by a mean 4%, and seven of those by 0.05 to 0.5 eV.", "doubts": ["Some of these results are doubtful; see the notes after them."], "lowest_structure_in_r²SCAN+rVV10": "Back bonds broken in the cell: 69. Added atoms that lie beneath a neighbour: 7. Atoms other than H, N, O, S and halogens that lie over 1.2 Å from the starting places that they best match: 8 Al (up to 5.8 Å; 8 lifted by over 1.5 Å, and at most 4.5) and 7 Ru (up to 4.8 Å). With so many moved, another matching of the atoms could give far fewer broken and new bonds. New bonds among the surface's own atoms: 38 Ru–Ru, 3 Al–Ru and 1 Al–Al.", "reaction_energies_eV (negative is downhill)": [{"reaction": "1/2 O₂(g) → O(surface)", "mean_from_the_starting_surface": {"r²SCAN+rVV10": -3.82, "RPBE": -3.12, "rev-vdW-DF2": -3.73}, "methods_on_its_sign": "they agree", "mean_from_8_to_12_in_the_cell": {"r²SCAN+rVV10": -3.94, "RPBE": -3.11, "rev-vdW-DF2": -3.86}}, {"reaction": "O(g) → O(surface)", "mean_from_the_starting_surface": {"r²SCAN+rVV10": -6.65, "RPBE": -6.02, "rev-vdW-DF2": -6.81}, "methods_on_its_sign": "they agree"}, {"reaction": "H₂O(g) → O(surface) + H₂(g)", "mean_from_the_starting_surface": {"r²SCAN+rVV10": -1.33, "RPBE": -0.76, "rev-vdW-DF2": -1.31}, "methods_on_its_sign": "they agree"}], "taking_off_an_atom": {"about": "The energy to take one atom of the surface into the gas, alone or with ligands from within 5 Å. PET-MAD-S ranked up to 12 unlike atoms that have enough within that reach, mostly with only their own and the nearest others, and DFT relaxed what the easiest of those left behind. That had no further search, so each value is an upper bound on its reaction's energy in this cell. A lone atom was taken from a modified site. Bonds and moves are net changes, since a like atom can drop into the hole. Only these products were tried.", "from_this_surface": [{"leaves_as": "RuO₄(g)", "its_unpaired_electrons_in_r²SCAN+rVV10": 0, "energy_eV": {"r²SCAN+rVV10": 20.25, "RPBE": 16.44, "rev-vdW-DF2": 18.55}, "methods_on_the_sign": "they agree", "bonds_cut": {"Al–Ru": 4, "Ru–Ru": 3, "Al–O": 12}, "net_bonds_gained_by_the_rest": {"Al–Ru": 4, "Al–Al": 3, "Ru–Ru": -2}, "its_ligands": "It had none of its 4 ligands, and took 4 from other atoms.", "atoms_tried": 1, "largest_move_of_the_rest_Å": 1.47, "doubts": ["Some of these results are doubtful; see the notes after them."], "with_the_rest_in_its_lowest_known_form": {"about": "Another calculation reached a lower structure of the remaining atoms, by taking Ru off the surface with added O (8 in the cell). Getting there from this one may take several hops, which weren't calculated, or only another order of the spins.", "energy_eV": {"r²SCAN+rVV10": 13.78, "RPBE": 9.73, "rev-vdW-DF2": 12.91}, "doubts": ["Some of these results are doubtful; see the notes after them."], "notes_on_the_results": {"doubts": ["It's magnetic in r²SCAN+rVV10 (4.6 μB over all atoms) but hardly or not at all in RPBE, so that may be r²SCAN's known excess of magnetism."]}}, "notes_on_the_results": {"doubts": ["It's magnetic in r²SCAN+rVV10 (4.6 μB over all atoms) but hardly or not at all in RPBE, so that may be r²SCAN's known excess of magnetism."]}}, {"leaves_as": "AlO(g)", "its_unpaired_electrons_in_r²SCAN+rVV10": 1, "energy_eV": {"r²SCAN+rVV10": 7.29, "RPBE": 5.68, "rev-vdW-DF2": 6.35}, "methods_on_the_sign": "they agree", "bonds_cut": {"Al–Ru": 2, "Al–O": 3}, "net_bonds_gained_by_the_rest": {"Al–Ru": 3, "Al–O": -1}, "its_ligands": "It had 1 of its 1 ligand already.", "atoms_tried": 12, "largest_move_of_the_rest_Å": 1.5, "doubts": ["Some of these results are doubtful; see the notes after them."], "notes_on_the_results": {"doubts": ["It's magnetic in r²SCAN+rVV10 (5.2 μB over all atoms) but hardly or not at all in RPBE, so that may be r²SCAN's known excess of magnetism."]}}], "from_the_starting_surface": [{"leaves_as": "Ru(g)", "its_unpaired_electrons_in_r²SCAN+rVV10": 4, "energy_eV": {"r²SCAN+rVV10": 7.37, "RPBE": 6.73, "rev-vdW-DF2": 7.73}, "methods_on_the_sign": "they agree", "bonds_cut": {"Al–Ru": 6}, "atoms_tried": 1, "largest_move_of_the_rest_Å": 0.07, "doubts": ["Some of these results are doubtful; see the notes after them."], "notes_on_the_results": {"doubts": ["It's magnetic in r²SCAN+rVV10 (4.3 μB over all atoms) but hardly or not at all in RPBE, so that may be r²SCAN's known excess of magnetism."]}}]}, "the_modified_layer": {"about": "All in r²SCAN+rVV10, as means over each group. For the surface's own atoms, two numbers are the values before and after the modification. Bonds are judged by distance. A back bond joins two of the starting surface's atoms, other than H and terminal groups, and counts as broken once it's 25% longer or another atom has gone into it. ICOHP (more negative for a stronger covalent bond, and not a bond energy) and the bond order ICOBI come from our DFT code's own, still provisional projection, and compare only between bonds of the same elements. Bader's charges are left out where their basins are in doubt. Löwdin's depend on the projection, and show only trends.", "added_atoms": [{"atoms": "4 O, bonded to 3 Al, with at least one of those over 0.6 Å above it", "height_over_those_Å": 0.18, "Bader_charge_e": -1.77, "Löwdin_charge_e": -0.84, "O–Al": {"length_Å": 1.817, "range_Å": [1.77, 1.86], "ICOHP_eV": -5.34, "ICOBI": 0.51}}, {"atoms": "3 O, bonded to 2 Al", "height_over_those_Å": 0.69, "Bader_charge_e": -1.69, "Löwdin_charge_e": -0.88, "O–Al": {"length_Å": 1.698, "ICOHP_eV": -7.4, "ICOBI": 0.77}}, {"atoms": "3 O, bonded to 4 Al, with at least one of those over 0.6 Å above it", "height_over_those_Å": 0.27, "Bader_charge_e": -1.81, "Löwdin_charge_e": -0.81, "O–Al": {"length_Å": 1.946, "range_Å": [1.88, 2.01], "ICOHP_eV": -4.0, "ICOBI": 0.38}}, {"atoms": "2 O, bonded to 3 Al", "height_over_those_Å": 0.71, "Bader_charge_e": -1.74, "Löwdin_charge_e": -0.83, "O–Al": {"length_Å": 1.838, "range_Å": [1.77, 1.88], "ICOHP_eV": -5.39, "ICOBI": 0.53}}], "lowest_and_highest_added_atom_over_the_starting_top_Å": [0.96, 3.38], "mean_distance_to_the_nearest_like_added_atom_Å": {"O": 2.63}, "the_surface's_atoms": [{"atoms": "3 Al, bonded to 1 O of the added atoms", "rise_Å": -0.11, "Bader_charge_e": [1.72, 1.9], "change_of_Löwdin_charge_e": 0.26, "back_bonds_an_atom": {"before": 6.0, "kept": 4.3, "broken": 1.7, "new": {"Al": 0.7}}, "kept_back_bonds": {"to": "Ru", "length_Å": [2.572, 2.614], "ICOHP_eV": [-1.82, -1.91], "ICOBI": [0.328, 0.332]}}, {"atoms": "3 Al, bonded to 2 O of the added atoms", "rise_Å": -0.06, "Bader_charge_e": [1.72, 2.19], "change_of_Löwdin_charge_e": 0.55, "back_bonds_an_atom": {"before": 6.0, "kept": 4.3, "broken": 1.7, "new": {"Al": 0.3}}, "kept_back_bonds": {"to": "Ru", "length_Å": [2.572, 2.701], "ICOHP_eV": [-1.82, -1.71], "ICOBI": [0.328, 0.287]}}, {"atoms": "2 lifted Al, bonded to 2 O of the added atoms", "rise_Å": 2.35, "Bader_charge_e": [2.16, 2.17], "change_of_Löwdin_charge_e": 0.58, "back_bonds_an_atom": {"before": 8.0, "kept": 2.0, "broken": 6.0, "new": {"Ru": 1.0}}, "kept_back_bonds": {"to": "Ru", "length_Å": [2.577, 2.779], "ICOHP_eV": [-1.69, -1.48], "ICOBI": [0.283, 0.273]}}, {"atoms": "1 Al, bonded to 3 O of the added atoms", "rise_Å": -0.1, "Bader_charge_e": [1.72, 2.28], "change_of_Löwdin_charge_e": 0.63, "back_bonds_an_atom": {"before": 6.0, "kept": 3.0, "broken": 3.0}, "kept_back_bonds": {"to": "Ru", "length_Å": [2.569, 2.603], "ICOHP_eV": [-1.71, -2.07], "ICOBI": [0.298, 0.319]}}, {"atoms": "5 lifted Al, bonded to 4 O of the added atoms", "rise_Å": 3.77, "Bader_charge_e": [2.07, 2.57], "change_of_Löwdin_charge_e": 1.45, "back_bonds_an_atom": {"before": 7.6, "kept": 0.0, "broken": 7.6}}], "broken_back_bonds_in_the_cell": 69, "the_cell's_net_and_summed_absolute_moments_μB": {"before": [0.01, 6.2], "after": [-1.6, 5.9]}}, "levels_eV": {"work_function_before_and_after": {"r²SCAN+rVV10": [4.83, 4.54], "RPBE": [4.58, 4.34], "rev-vdW-DF2": [4.93, 4.69]}, "its_change": {"r²SCAN+rVV10": -0.29, "RPBE": -0.24, "rev-vdW-DF2": -0.24}}, "other_structures": {"others_that_r²SCAN+rVV10_relaxed_to_within_0.01_to_0.2_eV_a_cell": 2, "some_with_other_sites_or_bonds (which needn't be the next lowest)": [{"r²SCAN+rVV10_energy_above_this_one_eV_a_cell": 0.13, "added_atoms": "4 O bonded to 2 Al; 4 O bonded to 3 Al, with at least one of those over 0.6 Å above it; 3 O bonded to 4 Al, with at least one of those over 0.6 Å above it; 1 O bonded to 3 Al. Broken bonds of the surface's own: 67. New ones: 40."}, {"r²SCAN+rVV10_energy_above_this_one_eV_a_cell": 1.49, "added_atoms": "3 O bonded to 2 Al and 1 Ru; 2 O bonded to 2 Al and 2 Ru, with at least one of those over 0.6 Å above it; 2 O bonded to 3 Al; 2 O bonded to 3 Al, with at least one of those over 0.6 Å above it; 1 O bonded to 1 Al and 2 Ru; 1 O bonded to 2 Al; 1 O bonded to 2 Al and 1 Ru, with at least one of those over 0.6 Å above it. Broken bonds of the surface's own: 32. New ones: 14."}, {"r²SCAN+rVV10_energy_above_this_one_eV_a_cell": 1.84, "added_atoms": "4 O bonded to 3 Al, with at least one of those over 0.6 Å above it; 2 O bonded to 1 Al and 2 Ru, with at least one of those over 0.6 Å above it; 2 O bonded to 2 Al; 1 O bonded to 1 Al and 2 Ru; 1 O bonded to 2 Al and 1 Ru; 1 O bonded to 2 Al and 2 Ru, with at least one of those over 0.6 Å above it; 1 O bonded to 3 Al. Broken bonds of the surface's own: 38. New ones: 16."}]}, "structure": {"about": "Relaxed in r²SCAN+rVV10, in Cartesian Å, and without its 32 deepest atoms.", "cell": [[11.907, 0.0, 0.0], [-5.954, 8.42, 0.0], [0.0, 0.0, 26.0]], "added": ["O 1.51 2.70 11.68", "O -1.25 3.97 11.11", "O 4.32 3.90 11.05", "O 7.46 4.67 10.91", "O -4.46 7.96 9.64", "O 1.54 4.17 9.58", "O -2.76 5.74 9.46", "O 5.80 5.70 9.40", "O 8.91 2.77 9.35", "O 6.05 2.69 9.27", "O -0.02 2.07 9.26", "O 3.01 2.04 9.25"], "others": ["Al 0.22 3.25 10.71", "Al 2.81 3.22 10.70", "Al -2.78 4.17 10.39", "Al 5.83 4.12 10.32", "Al 7.46 6.19 9.80", "Al 0.18 0.29 8.55", "Al 2.81 0.28 8.53", "Al 0.28 7.89 8.49", "Al 7.53 2.02 8.37", "Al 1.70 5.63 8.33", "Ru 2.79 8.06 8.25", "Al 1.50 2.81 8.19", "Al -1.63 2.39 8.16", "Al 4.61 2.36 8.13", "Al 4.56 6.12 8.13", "Al -1.65 6.02 8.07", "Ru -1.49 8.40 6.82", "Ru 4.73 8.37 6.60", "Ru 1.49 0.04 6.37", "Ru 4.36 4.26 6.35", "Ru -1.46 4.23 6.32", "Ru 7.27 0.09 6.26", "Ru 1.57 4.22 6.22", "Al 7.49 4.17 6.19", "Ru 8.91 2.07 6.15", "Ru 0.05 6.31 6.15", "Ru 2.94 6.41 6.11", "Ru 5.95 2.17 6.10", "Ru 6.04 6.27 6.09", "Ru -3.06 6.33 6.09", "Ru -0.03 2.13 6.08", "Ru 3.01 2.07 6.06"]}, "notes_on_the_results": {"doubts": ["It's magnetic in r²SCAN+rVV10 (5.9 μB over all atoms) but hardly or not at all in rev-vdW-DF2, so that may be r²SCAN's known excess of magnetism.", "Of the starting surface: It's magnetic in r²SCAN+rVV10 (6.2 μB over all atoms) but hardly or not at all in RPBE, so that may be r²SCAN's known excess of magnetism."]}, "run_times": ["r²SCAN+rVV10 relaxation of the starting surface in our DFT code, with other functionals' single points (64 atoms): 1,956 s on 16 vCPUs (AMD EPYC).", "r²SCAN+rVV10 relaxations of a gas in our DFT code, with other functionals' single points, 7 runs (1 to 5 atoms): 29 to 938 s each on 8 vCPUs (AMD EPYC).", "relaxations with the treatment undone, on the learned potential PET-MAD-S (1.6): 15 s on 32 vCPUs (AMD EPYC 9755).", "r²SCAN+rVV10 relaxations of the surfaces that products leave behind, in our DFT code, with other functionals' single points, 2 runs (63 to 71 atoms): 566 to 4,092 s each on 32 vCPUs (AMD EPYC, AMD EPYC 9755).", "basin hopping on the learned potentials PET-MAD-XS and PET-MAD-S (1.6), 5 runs (76 atoms): 1,008 to 2,080 s each on 16 vCPUs (AMD EPYC, Intel Xeon).", "random changes to structures, with no calculation: 5 s on 4 vCPUs (AMD EPYC).", "relaxations with a learned potential, and not DFT, 3 runs (76 atoms): 2 to 16 s each on one shared H100.", "r²SCAN+rVV10 relaxations of a coverage's candidates in our DFT code, with other functionals' single points, 3 runs (76 atoms): 2,340 to 8,873 s each on 32 vCPUs (AMD EPYC, AMD EPYC 9755, Intel Xeon)."]}